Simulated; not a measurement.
{"formula": "Li2CuCo(PO4)2", "space_group": "P2_1/m", "property": "relaxed structure and formation energy", "method": {"name": "r²SCAN+U (U = 2.3 eV on Co)", "program": "dft", "known_error": "On oxides and halides with a U in our tests, it missed measured formation enthalpies by 0.03 eV per atom and volumes by 1% on average. Its competing phases and elements may have used any of our builds. Put on one zero, their energies agreed within 0.13 meV per atom in nine of ten, but about one magnetic run in fifty ended in another state."}, "notes": ["A learned potential took the relaxation's first steps, and DFT finished it. No distortion of lower symmetry was looked for, except any that an order of spins or orbitals brings, so the crystal may be unstable against one.", "The hull is built from a list of measured and predicted phases of these elements, in the same method. Most of those were relaxed by a learned potential and then loosely by DFT, which in a few left the potential's cell as it was.", "The energies of the metals with a U, and of O₂, F₂ and Cl₂, each have a shift that is fitted to measured formation enthalpies.", "A label such as Li1 counts that element's sites, in the structure's order.", "r²SCAN binds monovalent Cu in oxides too weakly against divalent Cu and the metal, by about 0.1 eV for each Cu atom in our test against measurement. So it makes Cu₂O unstable against CuO and Cu, though the real one is stable.", "r²SCAN+U can choose the wrong magnetic order, or give one to a crystal that really has none."], "caution": "Some of these results are doubtful; see the notes after them.", "values": {"formation_energy_eV_per_atom": -2.184, "energy_above_hull_meV_per_atom": 11, "band_gap_eV": 0.93, "gap_is_direct": false, "least_direct_gap_eV": 0.96, "density_g_per_cm3": 3.84, "volume_Å3_per_atom": 10.07, "magnetic_order": "antiferromagnetic", "kind_of_order_is_decided_in_this_method": true, "net_moment_μB_per_formula_unit": 0.0, "dimensions_of_bonding": 3, "is_polar": false, "nearest_neighbours_Å": {"P–O": 1.52, "Cu–O": 1.94, "Co–O": 2.05, "Li–O": 2.1}, "neighbours": {"Li1 and Li2": "6 O at 2.10 to 2.25 Å [LiO₆ octahedron, angles 70 to 110°]", "Cu": "6 O (4 at 1.94 to 2.04 and 2 at 2.35 Å) [CuO₆ octahedron, uneven bonds, angles 64 to 124°]", "Co": "6 O (3 at 2.05, 2 at 2.19 and 1 at 2.20 Å) [CoO₆ octahedron, angles 67 to 119°]", "P1 and P2": "4 O at 1.52 to 1.55 Å", "O1 and O3": "1 P at 1.52 to 1.54 Å, 2 Li at 2.10 to 2.11 Å and 1 Co at 2.05 to 2.20 Å", "O2 and O4": "1 P at 1.54 to 1.55 Å, 1 Cu at 1.94 to 1.98 Å and 2 Li at 2.16 to 2.25 Å", "O5": "1 P at 1.55 Å, 1 Cu at 2.04 Å, 1 Li at 2.14 Å and 1 Co at 2.19 Å", "O6": "1 P at 1.55 Å, 1 Co at 2.05 Å, 1 Li at 2.10 Å and 1 Cu at 2.35 Å"}, "shortest_distances_of_other_pairs_Å": {"Li–Li": 3.01, "Li–Co": 3.19, "Li–Cu": 3.23, "Cu–Co": 3.77}, "lowest_mixture_of_other_formulas": [{"formula": "CuCo2(PO4)2", "space_group": "P-1", "share_of_atoms": 0.464, "formation_energy_eV_per_atom": -1.957, "structure_is_from": "OQMD"}, {"formula": "Li3PO4", "space_group": "Pmn2_1", "share_of_atoms": 0.286, "formation_energy_eV_per_atom": -2.662, "structure_is_from": "the Materials Project"}, {"formula": "Li2CuP2O7", "space_group": "C2/c", "share_of_atoms": 0.214, "formation_energy_eV_per_atom": -2.313, "structure_is_from": "the Materials Project"}, {"formula": "CuO", "space_group": "C2/c", "share_of_atoms": 0.036, "formation_energy_eV_per_atom": -0.845, "structure_is_from": "the Materials Project"}], "energy_above_that_mixture_meV_per_atom": 11}, "structure": {"cell": {"a": 4.702, "b": 6.021, "c": 9.965, "beta": 92}, "sites": [["Li", "2a", 0, 0, 0], ["Li", "2d", 0.5, 0, 0.5], ["Cu", "2e", 0.0555, 0.25, 0.715], ["Co", "2e", 0.4772, 0.25, 0.2172], ["P", "2e", 0.5906, 0.25, 0.8997], ["P", "2e", 0.9253, 0.25, 0.4089], ["O", "2e", 0.2481, 0.25, 0.4063], ["O", "2e", 0.2623, 0.25, 0.8916], ["O", "2e", 0.7089, 0.25, 0.0462], ["O", "2e", 0.8134, 0.25, 0.5539], ["O", "4f", 0.2208, 0.5488, 0.6626], ["O", "4f", 0.2796, 0.5432, 0.1672]], "relaxed_in": "r²SCAN+U (U = 2.3 eV on Co)", "before_relaxation": {"source": "a calculated one from the Materials Project", "space_group": "P2_1/m", "cell": {"a": 4.752, "b": 6.102, "c": 10.031, "beta": 91.68}, "sites": [["Li", "2a", 0, 0, 0], ["Li", "2d", 0.5, 0, 0.5], ["Cu", "2e", 0.0522, 0.25, 0.7156], ["Co", "2e", 0.4755, 0.25, 0.2186], ["P", "2e", 0.5809, 0.25, 0.9022], ["P", "2e", 0.9286, 0.25, 0.4057], ["O", "2e", 0.2518, 0.25, 0.4023], ["O", "2e", 0.2529, 0.25, 0.8949], ["O", "2e", 0.6996, 0.25, 0.0488], ["O", "2e", 0.8172, 0.25, 0.5513], ["O", "4f", 0.2164, 0.5492, 0.6653], ["O", "4f", 0.2904, 0.5439, 0.1652]]}}, "notes_on_the_results": {"notes": ["Through its 6 O, Li1 shares edges with 2 Li, 2 Cu and 2 P, and corners with 4 Co and 2 P. Through its 6 O, Li2 shares edges with 2 Li, 2 Co and 2 P, and corners with 4 Cu and 2 P. Through its 6 O, Cu shares edges with 2 Li and 1 P, and corners with 4 Li, 4 Co and 4 P. Through its 6 O, Co shares edges with 2 Li and 1 P, and corners with 4 Li, 4 Cu and 4 P. Through its 4 O, P1 shares edges with 2 Li and 1 Cu, and corners with 2 Li, 1 Cu and 3 Co. Through its 4 O, P2 shares edges with 2 Li and 1 Co, and corners with 2 Li, 3 Cu and 1 Co.", "The formation energy is relative to bcc Li, fcc Cu, Co's fitted energy, black P (measured enthalpies usually start from red P or else from white P, which lies higher) and O₂'s fitted energy.", "No other structure of this formula was found to lie lower.", "Occupations of the d shells' natural orbitals, out of 1 for each spin, with U = 2.3 eV on Co: Co, majority 1.00 × 4, 0.99 and minority 1.00, 0.99, 0.10, 0.09, 0.04.", "The electrons with a U may settle in several states, and this is the lowest that a search found in this cell.", "The band gap is indirect, from the zone-boundary point k = (0, 0, 0.5) to the zone-boundary point k = (0.5, 0, −0.5). The least direct gap lies at the zone-boundary point k = (0, 0, 0.5). Here k is in the reciprocal axes of the conventional cell.", "The crystal has moments on Cu, which has no U, and in our tests on such compounds the gap in r²SCAN+U was typically a third of HSE06's."]}, "run_times": {"relaxation_and_ground_state": ["The learned potential PET-OMat, first guess at the structure, which DFT may not use (28 atoms): 11 s on 4 vCPUs (Intel Xeon).", "r²SCAN+U single point, 25 runs (spin-polarised): from 10 s (28 atoms, 40 k-points, light settings) to 58 s (28 atoms, 140 k-points) on 16 vCPUs (Intel Xeon), summing to 9.1 min.", "r²SCAN+U single point, 3 runs (28 atoms, light settings): from 29 s (40 k-points) to 36 s (16 k-points, spin-polarised) on 4 vCPUs (Intel Xeon), summing to 1.7 min.", "r²SCAN+U search for the lowest filling of the orbitals, 2 runs (28 atoms, 12 k-points, spin-polarised, light settings): 74 s to 6.3 min each on 4 vCPUs (Intel Xeon).", "r²SCAN+U relaxation (28 atoms, 72 k-points, spin-polarised, 6 steps): 45 s on 16 vCPUs (Intel Xeon).", "r²SCAN+U single point with band energies, 2 runs (28 atoms, 140 k-points, spin-polarised): 46 s (bands at 10 k-points) and 95 s (bands at 121 k-points) on 16 vCPUs (Intel Xeon).", "Together these used 3.9 vCPU-hours."]}}